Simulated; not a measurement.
{"formula": "ScWN3", "space_group": "P2_1/m", "property": "band gap", "method": {"name": "HSE06, without phonons or spin–orbit coupling, but for the values that name the coupling", "program": "dft", "known_error": "In our tests on 150 semiconductors to which it gave 1 to 4 eV, HSE06 missed the measured gap by 0.3 eV on average, and was up to about 1 eV too narrow in ionic ones."}, "notes": ["The change that spin–orbit coupling makes to the gap is from HSE06 made self-consistent with it."], "structure": {"cell": {"a": 5.458, "b": 3.319, "c": 7.559, "beta": 99.1}, "sites": [["Sc", "2e", 0.2328, 0.25, 0.4198], ["W", "2e", 0.3237, 0.25, 0.8229], ["N", "2e", 0.0397, 0.25, 0.6559], ["N", "2e", 0.5338, 0.25, 0.654], ["N", "2e", 0.6948, 0.25, 0.0559]], "relaxed_in": "r²SCAN", "starting_structure": "a calculated one from the Alexandria database"}, "values": {"band_gap_eV": 2.1, "gap_type": "direct", "valence_top_at": "Γ", "conduction_bottom_at": "Γ", "least_direct_gap_eV": 2.1, "band_gap_with_spin_orbit_eV": 2.1, "least_direct_gap_with_spin_orbit_eV": 2.1}, "ground_state": {"method": "r²SCAN", "program": "dft", "energy_above_hull_meV_per_atom": 28, "band_gap_eV": 1.47, "band_gap_with_spin_orbit_eV": 1.47, "magnetic_order": "none"}, "run_times": {"this_property": ["HSE06 single point with band energies (10 atoms, 120 k-points, bands at 1 k-point): 31 s on 16 vCPUs (AMD EPYC).", "HSE06 single point (10 atoms, 30 k-points): 10 s on 16 vCPUs (AMD EPYC).", "HSE06+SOC single point (10 atoms, 30 k-points): 32 s on 16 vCPUs (AMD EPYC).", "Together these used 19 vCPU-minutes."]}}